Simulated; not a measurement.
{"formula": "Y2AuGa8", "space_group": "P4/mmm", "property": "electric field gradients and quadrupole couplings", "method": {"name": "r²SCAN", "program": "dft", "known_error": "These runs use's own PAW data, which differ from the ground state's."}, "notes": ["The gradients are for atoms at rest. Vzz is the tensor's principal value of largest size. A coupling is the size of eQVzz/h, for the isotope's tabulated quadrupole moment Q (Stone, IAEA, INDC(NDS)-0833, 2021). A site's number counts its element's sites in the structure's order.", "Spin–orbit coupling is left out, which can move the gradients at and beside Au. In our tests it moved some heavy elements' by next to nothing, and Bi's in Bi₂Se₃ by over half."], "caution": "Some of these results are doubtful; see the notes after them.", "structure": {"cell": {"a": 4.355, "c": 11.125}, "sites": [["Y", "2g", 0, 0, 0.3146], ["Au", "1a", 0, 0, 0], ["Ga", "2e", 0, 0.5, 0.5], ["Ga", "2h", 0.5, 0.5, 0.3061], ["Ga", "4i", 0, 0.5, 0.1322]], "relaxed_in": "r²SCAN", "starting_structure": "a calculated one from the Alexandria database"}, "values": {"sites": {"Y": {"Vzz_1e21_V_per_m2": null}, "Au": {"Vzz_1e21_V_per_m2": 3.62, "asymmetry": 0.0, "Vzz_axis": "along c", "isotope": "197Au", "quadrupole_coupling_size_MHz": 47.9, "highest_NQR_line_MHz": 23.9}, "Ga1": {"Vzz_1e21_V_per_m2": 9.02, "asymmetry": 0.18, "isotope": "69Ga", "quadrupole_coupling_size_MHz": 37.3, "highest_NQR_line_MHz": 18.7}, "Ga2": {"Vzz_1e21_V_per_m2": 5.23, "asymmetry": 0.0, "isotope": "69Ga", "quadrupole_coupling_size_MHz": 21.6, "highest_NQR_line_MHz": 10.8}, "Ga3": {"Vzz_1e21_V_per_m2": 7.64, "asymmetry": 0.16, "isotope": "69Ga", "quadrupole_coupling_size_MHz": 31.6, "highest_NQR_line_MHz": 15.9}}}, "ground_state": {"method": "r²SCAN", "program": "dft", "energy_above_hull_meV_per_atom": 82, "magnetic_order": "none"}, "notes_on_the_results": {"notes": ["In 10²¹ V/m², Vzz comes out as +0.07 (asymmetry 0.00) at Y. That isn't given as a value, since it changes much with the k-points.", "At Au, a coarser mesh of k-points changes the gradient by 14%.", "By Löwdin's projections in the DFT code, Au's d orbitals hold 9.47 electrons, and dxy + dx²−y² − (dxz + dyz)/2 − dz² is −0.01, with z along the axis of Vzz. These counts move charge from anions to cations, so they compare only between sites with like neighbours, and to about 0.03 electron. A positive imbalance makes Vzz more positive, but uneven p orbitals, which aren't counted, often outweigh it.", "The gradient at Au is less sure than the known error says. Those of linear gold(I) were 11 to 38% too small, and those of square-planar gold(III) up to 1.9 mm/s off, most of all where the measured one is near zero.", "At Ga1, Ga2 and Ga3, a coarser mesh of k-points may change the gradient by up to a quarter, or by 0.04 × 10²¹ V/m² where it is small."]}, "run_times": {"this_property": ["r²SCAN single point with electric field gradients (11 atoms, 864 k-points): 28 s on 4 vCPUs (Intel Xeon).", "r²SCAN single point with electric field gradients on a coarser k-mesh as a check (11 atoms, 384 k-points): 29 s on 4 vCPUs (Intel Xeon).", "r²SCAN single point (11 atoms, 384 k-points): 24 s on 4 vCPUs (AMD EPYC).", "Together these used 5.4 vCPU-minutes."]}}